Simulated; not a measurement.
{"formula": "C2H8N8O6Sr", "space_group": "C2/c", "property": "band gap under pressure", "method": {"name": "r²SCAN+rVV10, from cells of slightly less and more volume with the shape and atoms relaxed, at 0 K", "program": "dft", "known_error": "In our tests of r²SCAN on nine mostly stiff crystals without moments, the gap's dE/d ln V was on average 1.0 eV from the measured one and its dE/dP 7 meV per GPa, though a soft crystal's error per GPa can be many times that."}, "notes": ["Its molecules, chains or layers are only weakly bound to one another, so the modulus, and any slope per GPa, is rough.", "The remaining notes are on the crystal's structure and ground state.", "The gap in r²SCAN+rVV10 is typically 20 to 30% too narrow, by our tests."], "caution": "Some of these results are doubtful; see the notes after them.", "structure": {"cell": {"a": 11.771, "b": 5.654, "c": 15.494, "beta": 108.09}, "sites": [["Sr", "4e", 0, 0.0204, 0.25], ["C", "8f", 0.0335, 0.1039, 0.4974], ["O", "8f", 0.1037, 0.2245, 0.6545], ["O", "8f", 0.1515, 0.335, 0.2548], ["O", "8f", 0.1701, 0.2155, 0.8547], ["N", "8f", 0.0497, 0.1972, 0.4228], ["N", "8f", 0.0917, 0.2434, 0.5688], ["N", "8f", 0.116, 0.3896, 0.4495], ["N", "8f", 0.1419, 0.4215, 0.5369], ["H", "8f", 0.1366, 0.4801, 0.2192], ["H", "8f", 0.1581, 0.3646, 0.8827], ["H", "8f", 0.2406, 0.1386, 0.8951], ["H", "8f", 0.2379, 0.3276, 0.283]], "relaxed_in": "r²SCAN+rVV10", "starting_structure": "a calculated one from the Materials Cloud three-dimensional crystals database, as copied in the data set Massive Atomic Diversity"}, "values": {"gap_slope_with_pressure_meV_per_GPa": -1.1, "gap_slope_with_log_volume_eV": 0.04, "least_direct_gap_slope_with_log_volume_eV": 0.34, "hydrostatic_bulk_modulus_GPa": 33.2}, "ground_state": {"method": "r²SCAN+rVV10", "program": "dft", "energy_above_hull_meV_per_atom": 337, "band_gap_eV": 3.67, "magnetic_order": "none"}, "notes_on_the_results": {"notes": ["With 2% less and more volume (steps of 0.02 in ln V), and the shape and atoms relaxed, the pressure changes by +0.69 and −0.64 GPa, which is a bulk modulus of 33.2 GPa. Each 1% of volume changes a by 0.74%, b by 0.15% and c by 0.10%, and the angles too.", "The r²SCAN+rVV10 gap changes by 0 meV when squeezed and by +1 meV when stretched, so dE/d ln V is 0.04 eV and dE/dP is −1.1 meV per GPa.", "The least direct gap changes by −8 meV when squeezed and by +6 meV when stretched, so its dE/d ln V is 0.34 eV and its dE/dP is −10.2 meV per GPa.", "A slope of under 1 eV in the volume is within the method's error, so even its sign is unsure."]}, "run_times": {"this_property": ["r²SCAN+rVV10 relaxation in a fixed cell, 9 runs (50 atoms, 98 k-points): from 10 s (1 step) to 63 s (6 steps) on 16 vCPUs, summing to 4.8 min.", "r²SCAN+rVV10 single point with band energies, 3 runs (50 atoms, 25 k-points, bands at 33 k-points): 7 to 16 s each on 16 vCPUs, summing to 32 s.", "Together these used 85 vCPU-minutes."]}}